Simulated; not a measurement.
{"formula": "YIr", "space_group": "Pm-3m", "property": "relaxed structure and ground state", "method": {"name": "revPBE+D3", "program": "dft", "in_general": "The crystal is relaxed with density functional theory in a plane-wave PAW code, using revPBE+D3, with spin. That is revPBE, a GGA functional, with the D3(BJ) correction for dispersion forces. DFT starts from a learned potential's guess (PET-MAD or PET-OMat) where that lies near the starting structure, and from the starting structure too where the guess goes far. A few collinear magnetic orders are tried wherever a moment survives, and the relaxation keeps the starting symmetry unless such an order lowers it. All this is at 0 K, for perfectly ordered crystals, without zero-point energy, spin–orbit coupling or a Hubbard U."}, "values": {"volume_Å3_per_atom": 19.27, "density_g_per_cm3": 12.11, "formation_energy_eV_per_atom": -0.773, "band_gap_eV": 0.0, "magnetic_order": "none"}, "structure": {"cell": {"a": 3.378}, "sites": [["Y", "1a", 0, 0, 0], ["Ir", "1b", 0.5, 0.5, 0.5]], "relaxed_in": "revPBE+D3", "starting_structure": "a measured one from the Crystallography Open Database", "before_relaxation": {"space_group": "Pm-3m", "cell": {"a": 3.4}, "sites": [["Y", "1a", 0, 0, 0], ["Ir", "1b", 0.5, 0.5, 0.5]]}}, "measured": ["Measured at an unlisted temperature: a = 3.400 Å (Zeitschrift für Metallkunde 80, 192, 1989; COD 1523282). The relaxed volume is 1.9% smaller."], "notes_on_the_results": {"notes": ["Relaxed YIr: space group Pm-3m, 2 atoms in the primitive cell, 19.27 Å³ per atom, 12.11 g/cm³", "Neighbours: Y has 8 Ir at 2.93 Å and 6 Y at 3.38 Å. Ir has 8 Y at 2.93 Å and 6 Ir at 3.38 Å.", "Formation energy: −0.773 eV per atom, from hcp Y (space group P6_3/mmc) and fcc Ir (space group Fm-3m).", "Magnetism: no moments. No lower state came from starting with parallel spins. The first, coarse run had moments, which died in the relaxation.", "Band gap (revPBE+D3): none, so it is a metal. The density of states at the Fermi level, averaged over about 0.1 eV, is 0.43 per eV per atom."]}, "run_times": {"this_calculation": ["revPBE+D3 single point, 4 runs (2 atoms): from 3 s (1,372 k-points, light settings) to 6 s (1,372 k-points, spin-polarised, light settings) on 4 vCPUs (Intel Xeon), summing to 18 s.", "revPBE+D3 relaxation, 3 runs (2 atoms): from 11 s (2,916 k-points, spin-polarised, 5 steps) to 11 s (5,488 k-points, 3 steps) on 4 vCPUs (Intel Xeon), summing to 33 s.", "revPBE+D3 single point with band energies (2 atoms, 1,024 k-points, bands at 190 k-points): 5 s on 4 vCPUs (Intel Xeon).", "s-dftd3, D3 dispersion energies at several volumes (2 atoms): 1 s on 4 vCPUs (AMD EPYC).", "Together these used 3.8 vCPU-minutes."]}}